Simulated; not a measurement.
{"formula": "Tl4Ca3F10", "space_group": "I4/mmm", "property": "effective masses", "method": {"name": "r²SCAN without spin–orbit coupling or phonons, as the bare bands' conductivity masses, averaged over each edge's carriers at 300 K", "program": "The DFT code and BoltzTraP2 26.3.1", "known_error": "Without spin–orbit coupling, masses in compounds of Tl, Pb, Bi, Po or At can be far off, and in our tests on two lead chalcogenides were about four times the measured ones or more."}, "notes": ["A carrier's mass is the harmonic mean over directions.", "The distance to the next band is the least at one k-point, among the states within 0.1 eV of the edge.", "Spin–orbit coupling on its heavy atoms can change the masses markedly.", "Values are capped at 50 mₑ. A heavier mass is only rough, and the interpolation's noise can make it far too light.", "Coordinates of k are in the reciprocal axes of the conventional cell.", "The remaining notes are on the crystal's structure and ground state.", "Without spin–orbit coupling, the gap in r²SCAN of a halide of Tl or Pb is typically about 10% too narrow.", "With spin–orbit coupling a gap in r²SCAN is usually too narrow, so it needn't be nearer the real one than the gap without."], "values": {"electron_mass_mₑ": 0.72, "electron_masses_by_direction_mₑ": {"in the ab plane": 0.5, "along c": 5.7}, "electron_density_of_states_mass_mₑ": 1.9, "effective_density_of_conduction_states_at_300_K_per_cm3": 6.5e+19, "conduction_bottom_at": "near k = (0.47, 0, 0.91)", "distance_to_the_next_conduction_band_eV": 0.02, "hole_mass_mₑ": 2.3, "hole_masses_by_direction_mₑ": {"in the ab plane": 1.6, "along c": "over 50"}, "hole_density_of_states_mass_mₑ": 6.5, "effective_density_of_valence_states_at_300_K_per_cm3": 4.1e+20, "valence_top_at": "near k = (0.47, 0, 0.91)", "distance_to_the_next_valence_band_eV": 0.0}, "structure": {"cell": {"a": 4.438, "c": 31.464}, "sites": [["Tl", "4e", 0, 0, 0.294], ["Tl", "4e", 0, 0, 0.43], ["Ca", "2a", 0, 0, 0], ["Ca", "4e", 0, 0, 0.1415], ["F", "4c", 0, 0.5, 0], ["F", "4e", 0, 0, 0.0707], ["F", "4e", 0, 0, 0.2129], ["F", "8g", 0, 0.5, 0.14]], "relaxed_in": "r²SCAN", "starting_structure": "a calculated one from the Alexandria database"}, "ground_state": {"method": "r²SCAN", "program": "dft", "energy_above_hull_meV_per_atom": 50, "magnetic_order": "none"}, "notes_on_the_results": {"notes": ["Holes, whose edge lies at a point near k = (0.47, 0, 0.91): 1.56 mₑ in the ab plane and over 820 along c, with a harmonic mean of 2.33. Their density-of-states mass, with all bands and valleys, is 6.47 mₑ. At the edge's own wavevector, the next band lies 0.09 eV lower. Among the states within 0.1 eV of the edge, that vertical distance falls to zero."]}, "run_times": {"this_property": ["r²SCAN single point with band energies, 2 runs (17 atoms, 25 k-points): 11 s (bands at 30 k-points) and 13 s (bands at 2 k-points) on 4 vCPUs.", "r²SCAN single point with band energies, 5 runs (17 atoms, 25 k-points): from 11 s to 19 s (both of those: bands at 320 k-points) on 16 vCPUs, summing to 74 s.", "BoltzTraP2, band interpolation and Boltzmann transport (17 atoms, 6 bands, 433 irreducible k-points): 10 s on 4 vCPUs (AMD EPYC).", "Together these used 22 vCPU-minutes."]}}